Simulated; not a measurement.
{"formula": "Ag5Sc2Cl12", "space_group": "C2/m", "property": "orbital make-up of the electronic states", "method": {"name": "r²SCAN+rVV10, with Löwdin's projections of the states", "program": "our DFT code", "known_error": "In our tests on 61 crystals, our DFT code and VASP agreed within 0.05 eV on a centre and 1 point on a share nine times in ten, but another choice of orbitals often changes a share by 10 to 60% of itself, and typically moves a centre by 0.1 eV, or by 0.3 for an early metal's d and 0.7 for a metal's p."}, "notes": ["Our DFT code projects the states on free atoms' orbitals, made orthogonal by Löwdin's method, and our own script averages over energy, so counts and shares are approximate.", "A shell's centre is the mean energy of the middle 80% of its filled states, over all its element's atoms, and its marks are the means around their 10% and 90% points. Its count includes its share of the bonds, so a formally empty shell has one too.", "Energies are from the Fermi level, and states are counted down to −12 eV, or −17 for Sc 3d and Cl 3p. A shell may have gaps between its marks, so its centre is a mean and needn't be a level. Weight in a distant band can pull a mark far out, and the centre too.", "Densities of states are of both spins, and are converged to about 5%, except beside narrow peaks and in dips. Those at the Fermi level are averaged over about 0.1 eV, so beside a steep edge they take in its tail.", "The rest of the states lies in shells that aren't named, such as most elements' outer s, or in no orbital, as between the atoms. Most metals' empty p shells aren't projected on, so their neighbours' counts and shares take in part of that weight.", "The d shell of Sc is wide enough to take in part of the neighbours' states, so its weight in the filled states and at the Fermi level can be too high."], "caution": "The crystal's structure or ground state is in some doubt; see the notes after the results.", "values": {"filled_shells": {"Ag 4d": {"electrons_per_atom": 9.8, "centre_eV": -2.63, "lower_mark_eV": -4.4, "upper_mark_eV": -1.1}, "Sc 3d": {"electrons_per_atom": 1.5, "centre_eV": null, "lower_mark_eV": null, "upper_mark_eV": -2.0}, "Cl 3p": {"electrons_per_atom": 5.5, "centre_eV": -3.32, "lower_mark_eV": -4.9, "upper_mark_eV": -1.3}}, "states_at_the_fermi_level_per_eV_per_atom": 0.086, "mean_states_per_eV_per_atom_in_ranges_from_the_fermi_level": {"−1.5 to 0 eV": 0.6, "−0.3 to 0 eV": 0.089, "0 to 0.3 eV": 0.11, "0 to 1.5 eV": 0.035}, "shares_at_the_fermi_level_percent": {"Cl 3p": 52, "Ag 4d": 42, "Sc 3d": 1, "the rest": 4}, "states_at_the_fermi_level_per_eV_per_atom_of_its_element": {"Ag 4d": 0.14, "Sc 3d": 0.009, "Cl 3p": 0.071}}, "structure": {"cell": {"a": 13.71, "b": 7.296, "c": 9.129, "beta": 103.31}, "sites": [["Ag", "2a", 0, 0, 0], ["Ag", "4i", 0.2776, 0, 0.7943], ["Ag", "4i", 0.2878, 0, 0.1232], ["Sc", "4h", 0, 0.2504, 0.5], ["Cl", "4i", 0.0417, 0, 0.3368], ["Cl", "4i", 0.4627, 0, 0.6702], ["Cl", "8j", 0.1295, 0.2452, 0.0274], ["Cl", "8j", 0.1761, 0.2602, 0.6378]], "relaxed_in": "r²SCAN+rVV10", "starting_structure": "a calculated one from the Alexandria database"}, "ground_state": {"method": "r²SCAN+rVV10", "program": "our DFT code", "energy_above_hull_meV_per_atom": 32, "magnetic_order": "none"}, "notes_on_the_results": {"notes": ["Part of Sc 3d lies far down, among the s bands, which pull its lower mark down to −12.5 eV, and can pull its centre too, which comes out at −4.43 eV, so neither is given as a value.", "Within 1.5 eV of the Fermi level the density of states, per eV and atom and averaged over about 0.1 eV, is highest (1.11) at −1.40 eV. Unaveraged, it is under 0.002, as in a gap or a very light band, from about +0.47 to +1.67 eV.", "The remaining notes are on the crystal's structure and ground state.", "By the formula's charges, there are holes on its Ag or its anions, which r²SCAN+rVV10 may spread too far. So the real crystal may have moments or a gap, as most other salts with such holes do in our calculations."]}, "run_times": {"this_property": ["Our DFT code, r²SCAN+rVV10 single point with density of states (19 atoms, 144 k-points, 800-point k-mesh for the density of states): 1.8 min on 16 vCPUs (Intel Xeon)."]}}